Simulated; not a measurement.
{"formula": "Na4Ga3Ge3O12I", "space_group": "P-43n", "property": "piezoelectric response", "method": {"name": "r²SCAN, from the Berry phases and stresses of strained cells, the Born charges and the vibrations at Γ, at 0 K", "program": "dft", "known_error": "In our tests of r²SCAN on three crystals like wurtzite, d₃₃ was 2 to 20% from the measured one, and a soft crystal's coefficients, or those whose electrons' and atoms' parts largely cancel, can be much further off."}, "notes": ["The coefficients are the independent ones of one domain, in Voigt's notation, with x along a and y in the plane of a and b. e is for a held strain, and d for a free crystal. Both change sign in the inverted crystal.", "The values leave out spin–orbit coupling.", "The remaining notes are on the crystal's structure and ground state.", "The gap in r²SCAN is typically 20 to 30% too narrow, by our tests.", "With spin–orbit coupling a gap in r²SCAN is usually too narrow, so it needn't be nearer the real one than the gap without."], "caution": "The crystal's structure or ground state is in some doubt; see the notes after the results.", "values": {"largest_longitudinal_e_C_per_m2": 0.27, "largest_longitudinal_d_pC_per_N": 5.1, "largest_shear_d_pC_per_N": 8.9, "size_of_hydrostatic_d_pC_per_N": 0.0, "largest_longitudinal_g_mV_m_per_N": 93.2, "largest_thickness_coupling_k2_percent": 1.4, "largest_shear_thickness_coupling_k2_percent": 3.8, "largest_clamped_film_e31f_C_per_m2": 0.25, "largest_harvesting_figure_GPa": 1.2, "e_C_per_m2": {"e14": 0.23}, "d_pC_per_N": {"d14": 8.9}, "elastic_constants_GPa": {"C11": 76.2, "C12": 48.7, "C44": 26.2}}, "structure": {"cell": {"a": 9.261}, "sites": [["Na", "8e", 0.1888, 0.1888, 0.1888], ["Ga", "6c", 0.25, 0.5, 0], ["Ge", "6d", 0.25, 0, 0.5], ["O", "24i", 0.0729, 0.3584, 0.6484], ["I", "2a", 0, 0, 0]], "relaxed_in": "r²SCAN", "starting_structure": "a calculated one from the Materials Cloud three-dimensional crystals database, as copied in the data set Massive Atomic Diversity"}, "ground_state": {"method": "r²SCAN", "program": "dft", "energy_above_hull_meV_per_atom": 0, "magnetic_order": "none"}, "notes_on_the_results": {"notes": ["The longitudinal e is largest in size along [111], at +0.27 C/m². Of that, −0.20 comes from the electrons with the atoms held, and +0.47 from the atoms' shifts.", "A plate's most nearly longitudinal thickness vibration has a coupling k² of up to 1.4%, with the plate's normal along [111]. Along it, the static permittivity with the cell held is 6.0, and the stiffness against stretching is 93 GPa. A shear thickness vibration's k² is up to 3.8%, with the normal along [110]. Its motion is along (x, y, z) = (0.00, 0.00, 1.00), with an e of 0.23 C/m² in size and a stiffness at zero field of 26.2 GPa. The static permittivity along that normal is 6.0.", "In a film that its substrate holds in the plane, the transverse coefficient e₃₁,f, which is the charge on its faces for a stretch in the plane, is up to 0.25 C/m² in size, with the film's normal along (x, y, z) = (0.56, 0.56, 0.62). With that normal, e₃₁,f is −0.25 C/m² for a stretch along (x, y, z) = (0.71, −0.71, 0.00), against −0.24 for one across that. Of the −0.25, +0.19 comes from the electrons with the atoms held, and −0.44 from the atoms' shifts. The harvesting figure e₃₁,f²/ε is up to 1.2 GPa, with the normal along (x, y, z) = (0.56, 0.56, 0.62), where the film's relative permittivity is 6.1.", "In size, the largest longitudinal d is 5.1 pC/N, along [111]. The largest voltage coefficient g of a plate with electrodes on its faces, which is d over the free crystal's permittivity, both along its normal, is 93.2 mV m/N, along [111]. The largest shear coefficient of any cut is 8.9 pC/N in size, with the field along [001], and the shear in the plane normal to the field. The crystal isn't polar, so an equal pressure on all sides gives no polarisation.", "The remaining notes are on the crystal's structure and ground state.", "The ground state's band edges weren't searched for again with spin–orbit coupling, so its gap with that may be too wide."]}, "run_times": {"this_property": ["r²SCAN DFPT Γ-point phonons, permittivity and Born charges with their ground state (46 atoms, 3×3×3 k-mesh, further k-points of its own for the field's response): 1.8 min on 16 vCPUs (AMD EPYC).", "r²SCAN single point with Berry-phase polarisation (46 atoms, 3×3×3 k-mesh): 64 s on 4 vCPUs (Intel Xeon).", "r²SCAN single point with Berry-phase polarisation, 2 runs (46 atoms, 3×3×3 k-mesh): 16 to 26 s each on 16 vCPUs (Intel Xeon).", "Together these used 45 vCPU-minutes."]}}